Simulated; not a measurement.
{"pair": "He–Ti", "atomic_numbers": [2, 22], "series": ["Short-range repulsion between He and another atom", "Short-range repulsion between Ti and another atom"], "about": "The energy of two neutral atoms as they're pushed together, over that of the separate atoms in the same method. It sets how an ion scatters and slows in plasma etching, sputtering and implantation. Each value is that of the lowest electronic state found with the nuclei at rest. A real collision can be too fast to stay in that state, and can eject electrons, and in a solid the neighbours change the last few eV.", "method": "All-electron calculations in PySCF, spin-unrestricted, with scalar relativity (spin-free X2C), Gaussian nuclei, density fitting and no spin–orbit coupling. The basis is Dyall's uncontracted all-electron triple-zeta one, to which we added even-tempered diffuse functions, and d and f functions in its gaps. It has no counterpoise correction. Of the functionals, r²SCAN is the main one, and only ωB97M-V has a term for dispersion.", "search": "At each distance r²SCAN searched the spins and the numbers of filled σ, π, δ and φ orbitals, in the like double-zeta basis, with real orbitals and the symmetry C2v. It moved one electron at a time, tried the neighbouring distances' configurations and orbitals, and tried opposite spins on the two atoms. The other methods ranked up to twelve of its configurations within 2 eV of its lowest, in that basis. Its own lowest few and each of theirs were then run in the triple-zeta basis, where each method gives its lowest. They all start from r²SCAN's orbitals, so they can miss a state that it puts higher or lacks, as where Hartree–Fock would part the two spins further, or slide into another of the same symmetry. No solution's stability was tested, so one may be a saddle point, and too high. For each free atom, up to eight within 2 eV were run in every method. A d-block atom was also run from every high-spin filling of its s and d orbitals, and of their hybrids. Under about 100 eV, Hartree–Fock then made a like search of its own for the pair, and gives the lower of its two results. MP2 and CCSD(T) weren't run on that search's states.", "correlated_methods": "CCSD(T) is unrestricted MP2 in the triple-zeta basis, plus the difference between CCSD(T) and MP2 in the double-zeta one, without its highest empty orbitals. For the pair it's the lowest over the configurations that are lowest in r²SCAN, ωB97M-V or MP2. A run with an amplitude over 0.6 has broken down, and isn't counted, for the pair or for an atom. CCSD(T) also needs the same Hartree–Fock determinant in both bases. So under 100 eV it isn't given where a jump in the difference between their MP2 correlation energies suggests otherwise, as at about 0.2% of points. MP2 and CCSD(T) correlate all 24 electrons.", "formulas": "ZBL, Kr–C and Molière aren't calculations of this pair. They're the general screened Coulomb formulas that simulators of sputtering and implantation use, with the last two on Firsov's screening length, as in SDTrimSP's manual (Mutzke et al., report IPP 2019-02).", "numerical_checks": "A sample of 89 pairs was searched again, about twice as widely. Atoms with open d shells are the hardest to search, and there is one such atom in 39 of those pairs, and two in 14. Of the sample's 1845 distances, the second search was over 0.05 eV lower at 5 (at worst by 0.08 eV, for Mg–La at 2.2 Å, or 4% of its energy of 2.11 eV), and the first at 4 (at worst by 0.12 eV, for Br–Zr at 2 Å, or 7.1% of its energy of -1.67 eV). At 24 test geometries of 12 pairs, a much finer grid, exact integrals on the same density, and dropping fewer nearly dependent functions each moved r²SCAN's repulsion by at most 0.004 eV, and at most 0.7%.", "lab_check": "This sort of pair hasn't been checked against measurements, which we have only for pairs of noble gases. Pairs of noble gases missed our check against 26 curves of 14 pairs, which were fitted to the scattering of fast beams between 1954 and 1974, and mostly come from one review (Leonas, Sov. Phys. Usp. 15, 266 (1973)). At the middles of those curves, from 0.4 to 78 eV, r²SCAN's closest approach is off by a mean 5.4% (the mark was 5%, the signed mean is +3.7% and the worst 13%), CCSD(T)'s by 5.4% and the ZBL formula's by 9.7%. In its changes between pairs, of a mean 0.61 Å, r²SCAN is off by 21% (the mark was a third), with the right sign in 219 of the 222 over 0.1 Å.", "doubts": ["CCSD(T) puts the free Ti atom's configuration that is lowest in r²SCAN 0.9 eV over another. So the two methods' curves end in unlike atoms, and r²SCAN's last few eV are less sure, as are the formulas' errors against them."], "free_atoms_in_r²SCAN": {"He": {"spin": 0, "highest_filled_level_eV": -16.54}, "Ti": {"spin": 4, "highest_filled_level_eV": -2.77, "spin_in_other_methods": {"PBE0": 2, "ωB97M-V": 2, "Hartree–Fock": 2, "MP2": 2, "CCSD(T)": 2}}}, "energies_eV": [{"distance_Å": 0.05, "r²SCAN": 8932.0, "LDA": 8930.8, "PBE0": 8932.0, "ωB97M-V": 8933.7, "Hartree–Fock": 8935.5, "MP2": 8932.8, "CCSD(T)": 8933.8, "ZBL": 8875.2, "Kr–C": 9120.0, "Molière": 8678.3}, {"distance_Å": 0.07, "r²SCAN": 5683.4, "LDA": 5682.0, "PBE0": 5683.3, "ωB97M-V": 5684.9, "Hartree–Fock": 5686.7, "MP2": 5683.9, "CCSD(T)": 5684.8, "ZBL": 5614.5, "Kr–C": 5790.4, "Molière": 5507.9}, {"distance_Å": 0.1, "r²SCAN": 3380.9, "LDA": 3379.3, "PBE0": 3380.7, "ωB97M-V": 3382.0, "Hartree–Fock": 3383.7, "MP2": 3380.9, "CCSD(T)": 3381.9, "ZBL": 3325.7, "Kr–C": 3439.9, "Molière": 3280.5}, {"distance_Å": 0.125, "r²SCAN": 2392.5, "LDA": 2390.5, "PBE0": 2392.1, "ωB97M-V": 2393.1, "Hartree–Fock": 2395.9, "MP2": 2392.5, "CCSD(T)": 2393.4, "ZBL": 2339.1, "Kr–C": 2424.6, "Molière": 2317.0}, {"distance_Å": 0.15, "r²SCAN": 1783.6, "LDA": 1781.3, "PBE0": 1783.1, "ωB97M-V": 1784.1, "Hartree–Fock": 1787.0, "MP2": 1783.7, "CCSD(T)": 1784.5, "ZBL": 1725.8, "Kr–C": 1794.1, "Molière": 1717.1}, {"distance_Å": 0.2, "r²SCAN": 1092.8, "LDA": 1090.3, "PBE0": 1092.5, "ωB97M-V": 1093.5, "Hartree–Fock": 1096.4, "MP2": 1093.3, "CCSD(T)": 1094.1, "ZBL": 1030.4, "Kr–C": 1081.3, "Molière": 1037.7}, {"distance_Å": 0.25, "r²SCAN": 716.6, "LDA": 714.0, "PBE0": 716.3, "ωB97M-V": 717.0, "Hartree–Fock": 719.6, "MP2": 717.0, "CCSD(T)": 717.3, "ZBL": 666.1, "Kr–C": 708.7, "Molière": 683.8}, {"distance_Å": 0.3, "r²SCAN": 485.7, "LDA": 483.2, "PBE0": 485.3, "ωB97M-V": 485.8, "Hartree–Fock": 488.1, "MP2": 485.7, "CCSD(T)": 486.3, "ZBL": 453.8, "Kr–C": 490.6, "Molière": 478.3}, {"distance_Å": 0.35, "r²SCAN": 337.4, "LDA": 335.0, "PBE0": 336.8, "ωB97M-V": 337.2, "Hartree–Fock": 339.1, "MP2": 337.1, "CCSD(T)": 337.6, "ZBL": 321.1, "Kr–C": 352.9, "Molière": 349.6}, {"distance_Å": 0.4, "r²SCAN": 239.8, "LDA": 237.6, "PBE0": 239.3, "ωB97M-V": 239.5, "Hartree–Fock": 241.2, "MP2": 239.4, "CCSD(T)": 239.6, "ZBL": 234.0, "Kr–C": 261.2, "Molière": 264.1}, {"distance_Å": 0.45, "r²SCAN": 174.6, "LDA": 172.5, "PBE0": 173.9, "ωB97M-V": 174.1, "Hartree–Fock": 175.8, "MP2": 174.1, "CCSD(T)": 174.2, "ZBL": 174.6, "Kr–C": 197.7, "Molière": 204.7}, {"distance_Å": 0.5, "r²SCAN": 130.0, "LDA": 128.1, "PBE0": 129.3, "ωB97M-V": 129.5, "Hartree–Fock": 131.2, "MP2": 129.5, "CCSD(T)": 129.7, "ZBL": 132.9, "Kr–C": 152.3, "Molière": 161.9}, {"distance_Å": 0.6, "r²SCAN": 77.02, "LDA": 75.07, "PBE0": 76.3, "ωB97M-V": 76.6, "Hartree–Fock": 78.33, "MP2": 76.57, "CCSD(T)": 76.78, "ZBL": 80.7, "Kr–C": 94.31, "Molière": 105.8}, {"distance_Å": 0.7, "r²SCAN": 48.85, "LDA": 46.91, "PBE0": 48.21, "ωB97M-V": 48.56, "Hartree–Fock": 50.47, "MP2": 48.57, "CCSD(T)": 48.82, "ZBL": 51.49, "Kr–C": 61.05, "Molière": 72.13}, {"distance_Å": 0.8, "r²SCAN": 32.1, "LDA": 30.23, "PBE0": 31.55, "ωB97M-V": 31.91, "Hartree–Fock": 33.91, "MP2": 31.96, "CCSD(T)": 32.22, "ZBL": 34.11, "Kr–C": 40.91, "Molière": 50.54}, {"distance_Å": 0.9, "r²SCAN": 21.26, "LDA": 19.5, "PBE0": 20.76, "ωB97M-V": 21.11, "Hartree–Fock": 23.02, "MP2": 21.18, "CCSD(T)": 21.4, "ZBL": 23.26, "Kr–C": 28.19, "Molière": 36.12}, {"distance_Å": 1.0, "r²SCAN": 14.02, "LDA": 12.4, "PBE0": 13.55, "ωB97M-V": 13.86, "Hartree–Fock": 15.55, "MP2": 13.96, "CCSD(T)": 14.1, "ZBL": 16.24, "Kr–C": 19.88, "Molière": 26.19}, {"distance_Å": 1.1, "r²SCAN": 9.015, "LDA": 7.728, "PBE0": 8.764, "ωB97M-V": 9.032, "Hartree–Fock": 10.46, "MP2": 9.142, "CCSD(T)": 9.213, "ZBL": 11.55, "Kr–C": 14.28, "Molière": 19.2}, {"distance_Å": 1.2, "r²SCAN": 5.696, "LDA": 4.724, "PBE0": 5.648, "ωB97M-V": 5.873, "Hartree–Fock": 7.074, "MP2": 5.994, "CCSD(T)": 6.005, "ZBL": 8.348, "Kr–C": 10.42, "Molière": 14.2}, {"distance_Å": 1.3, "r²SCAN": 3.556, "LDA": 2.774, "PBE0": 3.573, "ωB97M-V": 3.852, "Hartree–Fock": 4.863, "MP2": 3.984, "CCSD(T)": 3.951, "ZBL": 6.116, "Kr–C": 7.708, "Molière": 10.58}, {"distance_Å": 1.4, "r²SCAN": 2.203, "LDA": 1.524, "PBE0": 2.23, "ωB97M-V": 2.586, "Hartree–Fock": 3.396, "MP2": 2.726, "CCSD(T)": 2.664, "ZBL": 4.535, "Kr–C": 5.762, "Molière": 7.932}, {"distance_Å": 1.5, "r²SCAN": 1.364, "LDA": 0.778, "PBE0": 1.402, "ωB97M-V": 1.809, "Hartree–Fock": 2.449, "MP2": 1.951, "CCSD(T)": 1.872, "ZBL": 3.399, "Kr–C": 4.347, "Molière": 5.977}, {"distance_Å": 1.6, "r²SCAN": 0.853, "LDA": 0.352, "PBE0": 0.902, "ωB97M-V": 1.339, "Hartree–Fock": 1.862, "MP2": 1.464, "CCSD(T)": 1.389, "ZBL": 2.573, "Kr–C": 3.304, "Molière": 4.524}, {"distance_Å": 1.8, "r²SCAN": 0.365, "LDA": 0.008, "PBE0": 0.433, "ωB97M-V": 0.882, "Hartree–Fock": 1.236, "MP2": 0.988, "CCSD(T)": 0.91, "ZBL": 1.514, "Kr–C": 1.944, "Molière": 2.622}, {"distance_Å": 2.0, "r²SCAN": 0.193, "LDA": -0.055, "PBE0": 0.276, "ωB97M-V": 0.638, "Hartree–Fock": 0.871, "MP2": 0.746, "CCSD(T)": 0.692, "ZBL": 0.92, "Kr–C": 1.166, "Molière": 1.538}, {"distance_Å": 2.2, "r²SCAN": 0.126, "LDA": -0.046, "PBE0": 0.217, "ωB97M-V": 0.479, "Hartree–Fock": 0.64, "MP2": 0.546, "CCSD(T)": 0.513, "ZBL": 0.575, "Kr–C": 0.709, "Molière": 0.912}, {"distance_Å": 2.4, "r²SCAN": 0.091, "LDA": -0.03, "PBE0": 0.187, "ωB97M-V": 0.348, "Hartree–Fock": 0.47, "MP2": 0.392, "CCSD(T)": 0.373, "ZBL": 0.369, "Kr–C": 0.436, "Molière": 0.545}], "closest_approach": {"about": "The turning point of a head-on collision with that energy in the centre-of-mass frame, by interpolating each method's energies.", "values": [{"energy_eV": 1, "distance_Å": {"r²SCAN": 1.565, "LDA": 1.464, "PBE0": 1.575, "ωB97M-V": 1.733, "Hartree–Fock": 1.918, "MP2": 1.793, "CCSD(T)": 1.747, "ZBL": 1.966, "Kr–C": 2.061, "Molière": 2.164}, "formulas'_errors_in_%_of_r²SCAN's_distance": {"ZBL": 25.6, "Kr–C": 31.7, "Molière": 38.3}, "of_the_methods_but_Hartree–Fock": {"spread_in_%_of_r²SCAN's_distance": 21.0, "against_ZBL": "all stop the atoms closer together"}}, {"energy_eV": 3, "distance_Å": {"r²SCAN": 1.336, "LDA": 1.286, "PBE0": 1.337, "ωB97M-V": 1.362, "Hartree–Fock": 1.436, "MP2": 1.374, "CCSD(T)": 1.369, "ZBL": 1.544, "Kr–C": 1.636, "Molière": 1.75}, "formulas'_errors_in_%_of_r²SCAN's_distance": {"ZBL": 15.6, "Kr–C": 22.5, "Molière": 31.0}, "of_the_methods_but_Hartree–Fock": {"spread_in_%_of_r²SCAN's_distance": 6.6, "against_ZBL": "all stop the atoms closer together"}}, {"energy_eV": 10, "distance_Å": {"r²SCAN": 1.077, "LDA": 1.046, "PBE0": 1.07, "ωB97M-V": 1.076, "Hartree–Fock": 1.111, "MP2": 1.079, "CCSD(T)": 1.081, "ZBL": 1.144, "Kr–C": 1.214, "Molière": 1.319}, "formulas'_errors_in_%_of_r²SCAN's_distance": {"ZBL": 6.2, "Kr–C": 12.7, "Molière": 22.5}, "of_the_methods_but_Hartree–Fock": {"spread_in_%_of_r²SCAN's_distance": 3.2, "against_ZBL": "all stop the atoms closer together"}}, {"energy_eV": 30, "distance_Å": {"r²SCAN": 0.816, "LDA": 0.802, "PBE0": 0.812, "ωB97M-V": 0.815, "Hartree–Fock": 0.832, "MP2": 0.815, "CCSD(T)": 0.817, "ZBL": 0.833, "Kr–C": 0.883, "Molière": 0.957}, "formulas'_errors_in_%_of_r²SCAN's_distance": {"ZBL": 2.0, "Kr–C": 8.1, "Molière": 17.3}, "of_the_methods_but_Hartree–Fock": {"spread_in_%_of_r²SCAN's_distance": 1.9, "against_ZBL": "all stop the atoms closer together"}}, {"energy_eV": 100, "distance_Å": {"r²SCAN": 0.548, "LDA": 0.545, "PBE0": 0.547, "ωB97M-V": 0.547, "Hartree–Fock": 0.551, "MP2": 0.547, "CCSD(T)": 0.548, "ZBL": 0.556, "Kr–C": 0.587, "Molière": 0.614}, "formulas'_errors_in_%_of_r²SCAN's_distance": {"ZBL": 1.4, "Kr–C": 7.1, "Molière": 12.0}, "of_the_methods_but_Hartree–Fock": {"spread_in_%_of_r²SCAN's_distance": 0.7, "against_ZBL": "all stop the atoms closer together"}}, {"energy_eV": 300, "distance_Å": {"r²SCAN": 0.3668, "LDA": 0.3657, "PBE0": 0.3666, "ωB97M-V": 0.3667, "Hartree–Fock": 0.3676, "MP2": 0.3667, "CCSD(T)": 0.3669, "ZBL": 0.3604, "Kr–C": 0.3765, "Molière": 0.3766}, "formulas'_errors_in_%_of_r²SCAN's_distance": {"ZBL": -1.8, "Kr–C": 2.6, "Molière": 2.7}, "of_the_methods_but_Hartree–Fock": {"spread_in_%_of_r²SCAN's_distance": 0.3, "against_ZBL": "all stop the atoms farther apart"}}, {"energy_eV": 1000, "distance_Å": {"r²SCAN": 0.21, "LDA": 0.2097, "PBE0": 0.21, "ωB97M-V": 0.2101, "Hartree–Fock": 0.2104, "MP2": 0.2101, "CCSD(T)": 0.2102, "ZBL": 0.2032, "Kr–C": 0.2087, "Molière": 0.2041}, "formulas'_errors_in_%_of_r²SCAN's_distance": {"ZBL": -3.3, "Kr–C": -0.7, "Molière": -2.8}, "of_the_methods_but_Hartree–Fock": {"spread_in_%_of_r²SCAN's_distance": 0.2, "against_ZBL": "all stop the atoms farther apart"}}, {"energy_eV": 3000, "distance_Å": {"r²SCAN": 0.1082, "LDA": 0.1081, "PBE0": 0.1082, "ωB97M-V": 0.1082, "Hartree–Fock": 0.1082, "MP2": 0.1082, "CCSD(T)": 0.1082, "ZBL": 0.1069, "Kr–C": 0.1093, "Molière": 0.106}, "formulas'_errors_in_%_of_r²SCAN's_distance": {"ZBL": -1.2, "Kr–C": 1.0, "Molière": -2.0}, "of_the_methods_but_Hartree–Fock": {"spread_in_%_of_r²SCAN's_distance": 0.1, "against_ZBL": "all stop the atoms farther apart"}}]}, "momentum_transfer_cross_section": {"about": "The classical scattering integral of 1 − cos θ over the impact area, at that energy in the centre-of-mass frame, by our own quadrature. A calculated curve counts only where it's positive, so the pair's attraction is left out. The nuclear stopping is the energy that the moving atom loses to one at rest, integrated over the impact area, and so is that area times half its loss in a head-on collision. It's for the elements' mean masses, and leaves out electronic stopping.", "values": [{"energy_eV": 100, "area_Å²": {"r²SCAN": 1.25, "LDA": 1.22, "PBE0": 1.24, "ωB97M-V": 1.24, "Hartree–Fock": 1.27, "MP2": 1.24, "CCSD(T)": 1.24, "ZBL": 1.28, "Kr–C": 1.44, "Molière": 1.64}, "formulas'_errors_in_%_of_r²SCAN's_area": {"ZBL": 2.6, "Kr–C": 15.1, "Molière": 31.0}, "nuclear_stopping": {"He on Ti": {"energy_in_the_laboratory_eV": 108, "eV_Å²": {"r²SCAN": 19.3, "ZBL": 19.8}}, "Ti on He": {"energy_in_the_laboratory_eV": 1296, "eV_Å²": {"r²SCAN": 231.0, "ZBL": 236.0}}}}, {"energy_eV": 300, "area_Å²": {"r²SCAN": 0.576, "LDA": 0.572, "PBE0": 0.575, "ωB97M-V": 0.575, "Hartree–Fock": 0.579, "MP2": 0.574, "CCSD(T)": 0.575, "ZBL": 0.573, "Kr–C": 0.634, "Molière": 0.665}, "formulas'_errors_in_%_of_r²SCAN's_area": {"ZBL": -0.6, "Kr–C": 10.0, "Molière": 15.4}, "nuclear_stopping": {"He on Ti": {"energy_in_the_laboratory_eV": 325, "eV_Å²": {"r²SCAN": 26.7, "ZBL": 26.5}}, "Ti on He": {"energy_in_the_laboratory_eV": 3888, "eV_Å²": {"r²SCAN": 319.0, "ZBL": 317.0}}}}, {"energy_eV": 1000, "area_Å²": {"r²SCAN": 0.215, "LDA": 0.214, "PBE0": 0.215, "ωB97M-V": 0.215, "Hartree–Fock": 0.216, "MP2": 0.215, "CCSD(T)": 0.215, "ZBL": 0.202, "Kr–C": 0.217, "Molière": 0.212}, "formulas'_errors_in_%_of_r²SCAN's_area": {"ZBL": -5.9, "Kr–C": 1.0, "Molière": -1.2}, "nuclear_stopping": {"He on Ti": {"energy_in_the_laboratory_eV": 1084, "eV_Å²": {"r²SCAN": 33.2, "ZBL": 31.2}}, "Ti on He": {"energy_in_the_laboratory_eV": 12959, "eV_Å²": {"r²SCAN": 397.0, "ZBL": 373.0}}}}, {"energy_eV": 3000, "area_Å²": {"r²SCAN": 0.0674, "LDA": 0.0673, "PBE0": 0.0674, "ωB97M-V": 0.0674, "Hartree–Fock": 0.0675, "MP2": 0.0674, "CCSD(T)": 0.0674, "ZBL": 0.0644, "Kr–C": 0.0677, "Molière": 0.0645}, "formulas'_errors_in_%_of_r²SCAN's_area": {"ZBL": -4.5, "Kr–C": 0.5, "Molière": -4.2}, "nuclear_stopping": {"He on Ti": {"energy_in_the_laboratory_eV": 3251, "eV_Å²": {"r²SCAN": 31.2, "ZBL": 29.8}}, "Ti on He": {"energy_in_the_laboratory_eV": 38877, "eV_Å²": {"r²SCAN": 373.0, "ZBL": 356.0}}}}]}, "electronic_states": {"about": "In r²SCAN. The screening is the energy as a share of the bare nuclei's repulsion. The spin is the excess of electrons with one spin over those with the other, or 2S. Where S² is well over S(S + 1), the determinant mixes several spin states, and its spin needn't be the true ground state's. Other methods' spins are given where their lowest configuration's differs. A dipole is positive if the second atom's end is. The next configuration's energy is over the lowest's, and is given only where one that was run lies within 1 eV. It has to differ in its numbers of σ, π, δ or φ electrons, or of doubly filled orbitals.", "values": [{"distance_Å": 0.05, "screening": 0.705, "electrons": "12 σ, 10 π, 2 δ", "spin": 6, "S²": 12.0, "highest_filled_level_eV": -3.87, "dipole_D": 0.7, "starts_tried": 17}, {"distance_Å": 0.07, "screening": 0.628, "electrons": "12 σ, 10 π, 2 δ", "spin": 6, "S²": 12.0, "highest_filled_level_eV": -3.71, "dipole_D": 0.99, "starts_tried": 19}, {"distance_Å": 0.1, "screening": 0.534, "electrons": "12 σ, 10 π, 2 δ", "spin": 6, "S²": 12.0, "highest_filled_level_eV": -3.46, "dipole_D": 1.07, "next_configuration_eV": 0.95, "starts_tried": 19}, {"distance_Å": 0.125, "screening": 0.472, "electrons": "13 σ, 10 π, 1 δ", "spin": 4, "S²": 6.0, "highest_filled_level_eV": -3.81, "dipole_D": 0.8, "spin_in_other_methods": {"Hartree–Fock": 6}, "next_configuration_eV": 0.71, "starts_tried": 18}, {"distance_Å": 0.15, "screening": 0.422, "electrons": "13 σ, 10 π, 1 δ", "spin": 4, "S²": 6.0, "highest_filled_level_eV": -3.32, "dipole_D": 0.72, "starts_tried": 21}, {"distance_Å": 0.2, "screening": 0.345, "electrons": "13 σ, 10 π, 1 δ", "spin": 4, "S²": 6.0, "highest_filled_level_eV": -2.73, "dipole_D": 0.62, "starts_tried": 17}, {"distance_Å": 0.25, "screening": 0.283, "electrons": "13 σ, 10 π, 1 δ", "spin": 4, "S²": 6.0, "highest_filled_level_eV": -2.48, "dipole_D": 0.56, "spin_in_other_methods": {"LDA": 2, "ωB97M-V": 2, "Hartree–Fock": 2, "MP2": 2, "CCSD(T)": 2}, "next_configuration_eV": 0.41, "starts_tried": 20}, {"distance_Å": 0.3, "screening": 0.23, "electrons": "13 σ, 10 π, 1 δ", "spin": 4, "S²": 6.0, "highest_filled_level_eV": -2.36, "dipole_D": 0.55, "spin_in_other_methods": {"LDA": 2, "PBE0": 2, "ωB97M-V": 2, "Hartree–Fock": 2, "MP2": 2, "CCSD(T)": 2}, "next_configuration_eV": 0.13, "starts_tried": 21}, {"distance_Å": 0.35, "screening": 0.186, "electrons": "13 σ, 10 π, 1 δ", "spin": 4, "S²": 6.0, "highest_filled_level_eV": -2.27, "dipole_D": 0.63, "spin_in_other_methods": {"LDA": 2, "PBE0": 2, "ωB97M-V": 2, "Hartree–Fock": 2, "MP2": 2, "CCSD(T)": 2}, "next_configuration_eV": 0.0, "starts_tried": 20}, {"distance_Å": 0.4, "screening": 0.151, "electrons": "13 σ, 11 π", "spin": 2, "S²": 2.01, "highest_filled_level_eV": -2.55, "dipole_D": 0.39, "next_configuration_eV": 0.03, "starts_tried": 21}, {"distance_Å": 0.45, "screening": 0.124, "electrons": "14 σ, 10 π", "spin": 2, "S²": 2.01, "highest_filled_level_eV": -4.21, "dipole_D": 1.66, "next_configuration_eV": 0.12, "starts_tried": 21}, {"distance_Å": 0.5, "screening": 0.103, "electrons": "14 σ, 10 π", "spin": 2, "S²": 2.01, "highest_filled_level_eV": -4.25, "dipole_D": 1.89, "next_configuration_eV": 0.37, "starts_tried": 17}, {"distance_Å": 0.6, "screening": 0.0729, "electrons": "14 σ, 10 π", "spin": 2, "S²": 2.01, "highest_filled_level_eV": -4.34, "dipole_D": 2.34, "next_configuration_eV": 0.77, "starts_tried": 17}, {"distance_Å": 0.7, "screening": 0.054, "electrons": "14 σ, 10 π", "spin": 2, "S²": 2.01, "highest_filled_level_eV": -4.33, "dipole_D": 2.51, "next_configuration_eV": 0.83, "starts_tried": 17}, {"distance_Å": 0.8, "screening": 0.0405, "electrons": "14 σ, 10 π", "spin": 2, "S²": 2.01, "highest_filled_level_eV": -4.23, "dipole_D": 2.3, "next_configuration_eV": 0.61, "starts_tried": 17}, {"distance_Å": 0.9, "screening": 0.0302, "electrons": "14 σ, 10 π", "spin": 2, "S²": 2.01, "highest_filled_level_eV": -4.12, "dipole_D": 1.83, "next_configuration_eV": 0.31, "starts_tried": 22}, {"distance_Å": 1.0, "screening": 0.0221, "electrons": "14 σ, 10 π", "spin": 2, "S²": 2.01, "highest_filled_level_eV": -4.02, "dipole_D": 1.21, "next_configuration_eV": 0.04, "starts_tried": 22}, {"distance_Å": 1.1, "screening": 0.0157, "electrons": "13 σ, 10 π, 1 δ", "spin": 4, "S²": 6.0, "highest_filled_level_eV": -2.52, "dipole_D": 0.85, "spin_in_other_methods": {"LDA": 2, "PBE0": 2, "ωB97M-V": 2, "Hartree–Fock": 2, "MP2": 2, "CCSD(T)": 2}, "next_configuration_eV": 0.19, "starts_tried": 26}, {"distance_Å": 1.2, "screening": 0.0108, "electrons": "13 σ, 10 π, 1 δ", "spin": 4, "S²": 6.0, "highest_filled_level_eV": -2.65, "dipole_D": 0.42, "spin_in_other_methods": {"LDA": 2, "PBE0": 2, "ωB97M-V": 2, "Hartree–Fock": 2, "MP2": 2, "CCSD(T)": 2}, "next_configuration_eV": 0.37, "starts_tried": 23}, {"distance_Å": 1.3, "screening": 0.0073, "electrons": "13 σ, 10 π, 1 δ", "spin": 4, "S²": 6.0, "highest_filled_level_eV": -2.74, "dipole_D": 0.03, "spin_in_other_methods": {"ωB97M-V": 2, "Hartree–Fock": 2, "MP2": 2, "CCSD(T)": 2}, "next_configuration_eV": 0.51, "starts_tried": 16}, {"distance_Å": 1.4, "screening": 0.00487, "electrons": "13 σ, 10 π, 1 δ", "spin": 4, "S²": 6.0, "highest_filled_level_eV": -2.81, "dipole_D": -0.3, "spin_in_other_methods": {"ωB97M-V": 2, "MP2": 2, "CCSD(T)": 2}, "next_configuration_eV": 0.61, "starts_tried": 20}, {"distance_Å": 1.5, "screening": 0.00323, "electrons": "13 σ, 10 π, 1 δ", "spin": 4, "S²": 6.0, "highest_filled_level_eV": -2.85, "dipole_D": -0.57, "spin_in_other_methods": {"ωB97M-V": 2, "MP2": 2, "CCSD(T)": 2}, "next_configuration_eV": 0.64, "starts_tried": 20}, {"distance_Å": 1.6, "screening": 0.00215, "electrons": "13 σ, 10 π, 1 δ", "spin": 4, "S²": 6.0, "highest_filled_level_eV": -2.87, "dipole_D": -0.76, "spin_in_other_methods": {"ωB97M-V": 2, "CCSD(T)": 2}, "next_configuration_eV": 0.53, "starts_tried": 20}, {"distance_Å": 1.8, "screening": 0.00104, "electrons": "13 σ, 10 π, 1 δ", "spin": 4, "S²": 6.0, "highest_filled_level_eV": -2.88, "dipole_D": -0.98, "spin_in_other_methods": {"ωB97M-V": 2, "Hartree–Fock": 2, "CCSD(T)": 2}, "next_configuration_eV": 0.37, "starts_tried": 20}, {"distance_Å": 2.0, "screening": 0.000609, "electrons": "13 σ, 10 π, 1 δ", "spin": 4, "S²": 6.0, "highest_filled_level_eV": -2.86, "dipole_D": -1.0, "spin_in_other_methods": {"ωB97M-V": 2, "Hartree–Fock": 2, "MP2": 2, "CCSD(T)": 2}, "next_configuration_eV": 0.25, "starts_tried": 20}, {"distance_Å": 2.2, "screening": 0.000437, "electrons": "13 σ, 10 π, 1 δ", "spin": 4, "S²": 6.0, "highest_filled_level_eV": -2.83, "dipole_D": -0.9, "spin_in_other_methods": {"ωB97M-V": 2, "Hartree–Fock": 2, "MP2": 2, "CCSD(T)": 2}, "next_configuration_eV": 0.17, "starts_tried": 20}, {"distance_Å": 2.4, "screening": 0.000343, "electrons": "13 σ, 10 π, 1 δ", "spin": 4, "S²": 6.0, "highest_filled_level_eV": -2.81, "dipole_D": -0.75, "spin_in_other_methods": {"ωB97M-V": 2, "Hartree–Fock": 2, "MP2": 2, "CCSD(T)": 2}, "next_configuration_eV": 0.11, "starts_tried": 20}]}, "convergence_with_the_basis": [{"distance_Å": 0.1, "r²SCAN_eV": {"double_zeta": 3383.1, "triple_zeta": 3380.9, "quadruple_zeta": 3380.5}, "triple_over_quadruple_in_%": 0.0}, {"distance_Å": 0.35, "r²SCAN_eV": {"double_zeta": 339.3, "triple_zeta": 337.4, "quadruple_zeta": 337.0}, "triple_over_quadruple_in_%": 0.1}, {"distance_Å": 0.8, "r²SCAN_eV": {"double_zeta": 32.55, "triple_zeta": 32.1, "quadruple_zeta": 32.06}, "triple_over_quadruple_in_%": 0.1}, {"distance_Å": 1.3, "r²SCAN_eV": {"double_zeta": 3.544, "triple_zeta": 3.556, "quadruple_zeta": 3.557}, "triple_over_quadruple_in_%": 0.0}], "against_VASP": {"about": "How close VASP's PAW files can come. These are other runs than those above: r²SCAN without spin and with Fermi smearing of 0.3 eV, for the pair and its atoms, so that both codes treat spin and occupations alike. The values are free energies. VASP had its PBE-made files, a cubic box of 11 Å and the stated cutoff. Its error is against PySCF with all electrons, and includes those of its frozen cores, its overlapping spheres, its cutoff and its box, and that of PySCF's basis. The box's reached 3.5% in tests with Cs, at 3 eV. VASP's error is given as a percentage only where the all-electron repulsion is over 3 eV. A null is a run that didn't converge or finish, as VASP's may not where its spheres overlap far.", "values": [{"distance_Å": 0.4, "all_electrons_eV": 239.1, "VASP_eV": {"He and Ti at 400 eV": 169.0, "He and Ti_pv at 400 eV": 285.1, "He_GW and Ti_sv_GW at 900 eV": 283.7}, "error_in_%": {"He and Ti at 400 eV": -29.3, "He and Ti_pv at 400 eV": 19.3, "He_GW and Ti_sv_GW at 900 eV": 18.7}}, {"distance_Å": 0.45, "all_electrons_eV": 173.9, "VASP_eV": {"He and Ti at 400 eV": 140.2, "He and Ti_pv at 400 eV": 220.5, "He_GW and Ti_sv_GW at 900 eV": 209.2}, "error_in_%": {"He and Ti at 400 eV": -19.4, "He and Ti_pv at 400 eV": 26.8, "He_GW and Ti_sv_GW at 900 eV": 20.3}}, {"distance_Å": 0.5, "all_electrons_eV": 129.6, "VASP_eV": {"He and Ti at 400 eV": 117.8, "He and Ti_pv at 400 eV": 172.1, "He_GW and Ti_sv_GW at 900 eV": 154.7}, "error_in_%": {"He and Ti at 400 eV": -9.1, "He and Ti_pv at 400 eV": 32.9, "He_GW and Ti_sv_GW at 900 eV": 19.4}}, {"distance_Å": 0.6, "all_electrons_eV": 76.82, "VASP_eV": {"He and Ti at 400 eV": 84.63, "He and Ti_pv at 400 eV": 106.9, "He_GW and Ti_sv_GW at 900 eV": 87.9}, "error_in_%": {"He and Ti at 400 eV": 10.2, "He and Ti_pv at 400 eV": 39.1, "He_GW and Ti_sv_GW at 900 eV": 14.4}}, {"distance_Å": 0.7, "all_electrons_eV": 48.71, "VASP_eV": {"He and Ti at 400 eV": 60.58, "He and Ti_pv at 400 eV": 66.44, "He_GW and Ti_sv_GW at 900 eV": 53.6}, "error_in_%": {"He and Ti at 400 eV": 24.4, "He and Ti_pv at 400 eV": 36.4, "He_GW and Ti_sv_GW at 900 eV": 10.0}}, {"distance_Å": 0.8, "all_electrons_eV": 31.93, "VASP_eV": {"He and Ti at 400 eV": 42.02, "He and Ti_pv at 400 eV": 40.53, "He_GW and Ti_sv_GW at 900 eV": 33.82}, "error_in_%": {"He and Ti at 400 eV": 31.6, "He and Ti_pv at 400 eV": 26.9, "He_GW and Ti_sv_GW at 900 eV": 5.9}}, {"distance_Å": 0.9, "all_electrons_eV": 21.04, "VASP_eV": {"He and Ti at 400 eV": 27.86, "He and Ti_pv at 400 eV": 24.37, "He_GW and Ti_sv_GW at 900 eV": 21.62}, "error_in_%": {"He and Ti at 400 eV": 32.4, "He and Ti_pv at 400 eV": 15.8, "He_GW and Ti_sv_GW at 900 eV": 2.7}}, {"distance_Å": 1.0, "all_electrons_eV": 13.75, "VASP_eV": {"He and Ti at 400 eV": 17.68, "He and Ti_pv at 400 eV": 14.77, "He_GW and Ti_sv_GW at 900 eV": 13.9}, "error_in_%": {"He and Ti at 400 eV": 28.6, "He and Ti_pv at 400 eV": 7.4, "He_GW and Ti_sv_GW at 900 eV": 1.1}}, {"distance_Å": 1.1, "all_electrons_eV": 8.871, "VASP_eV": {"He and Ti at 400 eV": 10.88, "He and Ti_pv at 400 eV": 9.197, "He_GW and Ti_sv_GW at 900 eV": 8.915}, "error_in_%": {"He and Ti at 400 eV": 22.7, "He and Ti_pv at 400 eV": 3.7, "He_GW and Ti_sv_GW at 900 eV": 0.5}}, {"distance_Å": 1.2, "all_electrons_eV": 5.667, "VASP_eV": {"He and Ti at 400 eV": 6.624, "He and Ti_pv at 400 eV": 5.851, "He_GW and Ti_sv_GW at 900 eV": 5.684}, "error_in_%": {"He and Ti at 400 eV": 16.9, "He and Ti_pv at 400 eV": 3.2, "He_GW and Ti_sv_GW at 900 eV": 0.3}}, {"distance_Å": 1.3, "all_electrons_eV": 3.607, "VASP_eV": {"He and Ti at 400 eV": 4.051, "He and Ti_pv at 400 eV": 3.747, "He_GW and Ti_sv_GW at 900 eV": 3.614}, "error_in_%": {"He and Ti at 400 eV": 12.3, "He and Ti_pv at 400 eV": 3.9, "He_GW and Ti_sv_GW at 900 eV": 0.2}}, {"distance_Å": 1.4, "all_electrons_eV": 2.312, "VASP_eV": {"He and Ti at 400 eV": 2.512, "He and Ti_pv at 400 eV": 2.407, "He_GW and Ti_sv_GW at 900 eV": 2.313}}, {"distance_Å": 1.5, "all_electrons_eV": 1.514, "VASP_eV": {"He and Ti at 400 eV": 1.592, "He and Ti_pv at 400 eV": 1.574, "He_GW and Ti_sv_GW at 900 eV": 1.512}}, {"distance_Å": 1.6, "all_electrons_eV": 1.033, "VASP_eV": {"He and Ti at 400 eV": 1.047, "He and Ti_pv at 400 eV": 1.072, "He_GW and Ti_sv_GW at 900 eV": 1.031}}]}, "run_times": ["a free atom's levels in PySCF, in r²SCAN and then Hartree–Fock, to choose its frozen core, 2 runs (1 atoms): 2 to 5 s each on 16 vCPUs (AMD EPYC).", "all-electron runs of a free atom in PySCF: a search of its configurations in r²SCAN, and then LDA, PBE0, ωB97M-V, Hartree–Fock, MP2 and CCSD(T), 2 runs (1 atoms): 6 to 155 s each on 16 vCPUs (AMD EPYC).", "all-electron runs of the pair at each distance in PySCF: a search of its configurations in r²SCAN, and then LDA, PBE0, ωB97M-V, Hartree–Fock, MP2 and CCSD(T) (2 atoms): 1,461 s on 16 vCPUs (AMD EPYC).", "a search of the pair's configurations, in all-electron Hartree–Fock in PySCF (2 atoms): 199 s on 16 vCPUs (AMD EPYC).", "all-electron runs of a free atom in PySCF, from each high-spin filling of its s and d orbitals: r²SCAN, LDA, PBE0, ωB97M-V, Hartree–Fock, MP2 and CCSD(T) (1 atoms): 157 s on 16 vCPUs (AMD EPYC).", "all-electron r²SCAN single points without spin in PySCF, of the pair and its atoms (2 atoms): 42 s on 16 vCPUs (Intel Xeon)."]}